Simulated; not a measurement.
{"step": "C2H2* → CHC* + H*", "face": "Mo(110)", "about": "Part of a network of reactions for the thermal atomic layer deposition of Mo on itself. The slab was cut from the crystal at rev-vdW-DF2's lattice (a = 3.149 Å), and is 6.7 Å thick, with its lowest 50% of atoms held. In rev-vdW-DF2's tests of this slab with Cl, CO and an adatom, a finer k-mesh than the energies' moved an energy of adsorption by up to 0.03 eV (1.5%), a wider cell (where the site was the same) by 0.02 eV (0.8%), and more held layers by 0.02 eV (0.9%), where the percentages are of those energies' mean size. ", "method": "Plane-wave PAW DFT in our DFT code. rev-vdW-DF2 made the structures and vibrations, from starts that learned potentials proposed, and r²SCAN+rVV10, optB88-vdW and RPBE are single points on those structures. optB88-vdW is close kin to rev-vdW-DF2, so their agreement shows little, and RPBE has no dispersion, so it binds large fragments too weakly. A star marks what is adsorbed. Each fragment is alone in its cell on a clean face, where a film that grows is crowded and rough. Energies are electronic, with no zero-point energy unless they say so. The slab is Mo64, with its lowest 32 atoms held, in a cell of 1.12 nm² by 22.5 Å, with a dipole correction. Its k-mesh is 2×2 shifted for structures and 3×3 for energies, which are extrapolated from a Gaussian smearing of 0.2 eV. Each energy had a search for lower electronic states. rev-vdW-DF2's also tested for a magnet, and the other methods have spin only where it found one. Wavenumbers are with the slab held still, so by the reduced mass the stretch of a bond to one of its atoms is too low, by up to about half where that atom is much the lighter. Reactants and products are each at their lowest found, and apart, from runs that aren't among those timed here. Free molecules and solids were relaxed in rev-vdW-DF2 too, in cells and meshes of their own, and each method has one cutoff for them and the slab. Atoms count as bonded within 1.22 times the sum of their covalent radii plus 0.1 Å, and hollows of different stacking aren't told apart.", "search": "The learned potential PET-MAD began 18 scans and 40 guesses with the bonds half made, and refined the lowest, which it also tried at 24 other places. Another learned potential climbed from 32 copies of the lowest tops. DFT tried 2 of the lowest paths, and a lower one may exist. Moves between sites and conformers are taken to be faster than the step. One calculator jumped between all these structures, which is the likely cause of any warning on its trajectory's energy.", "known_errors": ["Against 15 barriers of small molecules on Ru, Rh, Ir and NiAl, derived from measurements (three are those of functionals that match molecular beams, one of them RPBE), the mean absolute error was 0.41 eV (46% of the mean size) in rev-vdW-DF2, 0.50 (55%) in r²SCAN+rVV10, 0.35 (39%) in optB88-vdW and 0.16 (18%) in RPBE. On average rev-vdW-DF2 put the 7 from the gas 0.56 eV (77%) too low, the 5 splittings on the surface 0.29 eV (31%) too low and the 3 recombinations 0.28 eV (22%) too high. In rev-vdW-DF2, 29 differences between them of over 0.2 eV (0.87 on average) were 58% off, and 86% had the right sign. So rev-vdW-DF2 missed our pass mark (0.2 eV and 25%, with differences under 50% off and 85% right in sign). RPBE met it. Trends between faces are barely tested. No measured case had a halogen, a precursor or a large ligand, or was on Mo or a silicide.", "A random 162 steps were searched again on PET-MAD alone, about three times as hard and from another seed. In rev-vdW-DF2 its top was over 0.1 eV lower (about 14% of a typical barrier) in 24, and that much higher in 11. Only 10 of the lower ones were converged saddles that lead to the products, and those were at most 0.5 eV lower.", "As a test of the program alone, VASP made r²SCAN+rVV10 single points on the same structures for 1099 steps of smaller fragments without spin. Its barriers differed from our DFT code's by a mean 0.004 eV (0.6% of their mean size), and by at most 0.03."], "outcome": "The top is a saddle that was converged on DFT's forces, with a negative curvature along its mode. DFT relaxations from its two sides gave the structures before and after it. Those could stop at 0.05 eV/Å, so either may be a shelf and no true minimum.", "top_above_the_reactants_eV": {"rev-vdW-DF2": 1.07, "r²SCAN+rVV10": 1.12, "optB88-vdW": 1.1, "RPBE": 1.12, "range": "0.05 eV, 5% of their mean size (0.05 eV without RPBE)"}, "top_above_the_free_molecule_eV": {"rev-vdW-DF2": -3.06, "r²SCAN+rVV10": -3.34, "optB88-vdW": -2.88, "RPBE": -2.3, "range": "1.04 eV, 36% of their mean size (0.46 eV without RPBE)", "signs": "agree"}, "reaction_energy_eV": {"rev-vdW-DF2": -0.03, "r²SCAN+rVV10": -0.08, "optB88-vdW": -0.01, "RPBE": 0.01, "range": "0.09 eV, of values near zero (0.07 eV without RPBE)", "signs": "too near zero to tell"}, "rates": {"about": "By transition-state theory, at kT/h over the highest in free energy of the top and the two sides, with no tunnelling, diffusion or count of equivalent paths. Where two fragments meet, a constant is per site, and is to be multiplied by both coverages. The adsorbate's atoms vibrate harmonically on a rigid slab, with imaginary modes and those under 50 cm⁻¹ raised to that, which understates the entropy of what is loosely bound.", "°C": [200, 300, 400], "forward": {"rev-vdW-DF2_zero_point_change_to_the_top_eV": -0.17, "rev-vdW-DF2_prefactor_over_the_top_at_300_°C_per_s": "1.6e+13", "log10_rate_constant_per_s": {"rev-vdW-DF2": [3.5, 5.3, 6.5], "r²SCAN+rVV10": [3.0, 4.8, 6.1], "optB88-vdW": [3.2, 5.0, 6.3], "RPBE": [3.0, 4.9, 6.2], "range": [0.5, 0.5, 0.4], "range_without_RPBE": [0.5, 0.5, 0.4]}}, "backward": {"rev-vdW-DF2_zero_point_change_to_the_top_eV": -0.06, "rev-vdW-DF2_prefactor_over_the_top_at_300_°C_per_s": "1.9e+13", "log10_rate_constant_per_s": {"rev-vdW-DF2": [2.0, 4.1, 5.5], "r²SCAN+rVV10": [1.0, 3.2, 4.8], "optB88-vdW": [1.9, 4.0, 5.4], "RPBE": [2.0, 4.1, 5.5], "range": [1.0, 0.9, 0.7], "range_without_RPBE": [1.0, 0.9, 0.7]}}, "from_the_gas": {"about": "Of an ideal gas that is trapped at every collision, and then either leaves or takes this step, on 15 sites a nm².", "collisions_per_site_and_s_at_10_Pa": [16000.0, 14000.0, 13000.0], "log10_chance_per_collision": {"rev-vdW-DF2": [0.0, 0.0, 0.0], "r²SCAN+rVV10": [0.0, 0.0, 0.0], "optB88-vdW": [0.0, 0.0, 0.0], "RPBE": [0.0, 0.0, 0.0], "range": [0.0, 0.0, 0.0], "range_without_RPBE": [0.0, 0.0, 0.0]}}}, "in_rev-vdW-DF2": {"apart": {"C2H2*": "C to 3 Mo (×2)", "CHC*": "C to 3 Mo (×2)", "H*": "H to 3 Mo"}, "along_the_path": {"before": {"eV_against_the_top_on_the_structures_mesh": -1.1, "parting_C1–H2_Å": 1.1, "bonded": "C to 3 Mo (×2)"}, "top": {"eV_against_the_top_on_the_structures_mesh": 0.0, "parting_C1–H2_Å": 1.69, "bonded": "C to 3 Mo (×2); H to 1 Mo"}, "after": {"eV_against_the_top_on_the_structures_mesh": -1.1, "parting_C1–H2_Å": 3.24, "bonded": "C to 3 Mo (×2); H to 3 Mo"}}, "at_the_top": {"bonds_to_the_slab_Å": {"C1–Mo(s)": [2.0, 2.16, 2.17], "H2–Mo(s)": [1.81], "C3–Mo(s)": [2.23, 2.34, 2.34]}, "own_bonds_Å": {"C1–C3": 1.4, "C3–H4": 1.1}, "bader_charge_e": -1.33, "bader_charges_e": {"C1": -0.74, "H2": -0.13, "C3": -0.54, "H4": 0.08}, "work_function_eV": {"clean": 4.84, "with_it": 4.7}, "d_band_centre_of_the_bonded_atoms_when_clean_eV": -0.21, "largest_move_of_a_slab_atom_Å": 0.18, "wavenumbers_cm-1": "1006i 246 318 343 433 438 534 714 935 1252 1556 2973", "structure_Å": "C1 0.00 0.00 1.28; H2 -1.27 0.91 1.93; C3 1.11 -0.78 1.61; H4 1.43 -1.01 2.64; Mo(s) 1.52 0.89 0.02; Mo(s) -0.33 -1.73 0.02; Mo(s) -1.33 0.94 0.12; Mo(s) 2.44 -1.72 0.09"}}, "notes": ["No barrier was sought between the gas and its adsorbed state."], "run_times": ["a search for a fragment's poses with the learned potential PET-MAD (68 atoms): 90 s on 16 vCPUs (AMD EPYC).", "a search for a step's saddles with the learned potential PET-MAD (68 atoms): 250 s on 16 vCPUs (AMD EPYC).", "rev-vdW-DF2 search for a saddle and its ends in our DFT code, with the learned potential PET-MAD choosing the steps (68 atoms): 406 s on 16 vCPUs (AMD EPYC).", "rev-vdW-DF2 relaxation of a slab in our DFT code (64 atoms): 29 s on 16 vCPUs (AMD EPYC).", "rev-vdW-DF2 single point on a slab in our DFT code, with a search for lower electronic states, 3 runs (64 to 68 atoms): 19 to 242 s each on 16 vCPUs (AMD EPYC).", "r²SCAN+rVV10 single point on a slab in our DFT code, with a search for lower electronic states, 2 runs (64 to 68 atoms): 115 to 123 s each on 16 vCPUs (AMD EPYC).", "optB88-vdW single point on a slab in our DFT code, with a search for lower electronic states, 2 runs (64 to 68 atoms): 36 to 37 s each on 16 vCPUs (AMD EPYC).", "RPBE single point on a slab in our DFT code, with a search for lower electronic states, 2 runs (64 to 68 atoms): 32 to 36 s each on 16 vCPUs (AMD EPYC).", "searches for saddles and their ends with a learned potential, and not DFT (68 atoms): 12 s on one shared H100.", "rev-vdW-DF2 force constants of an adsorbate by finite differences in our DFT code (68 atoms): 256 s on 16 vCPUs (AMD EPYC)."]}